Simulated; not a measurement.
{"material": "amorphous SiO₂/largely crystalline HfO₂ with an oxide layer of 50% Tl and 50% Y", "family": "dipole layers between amorphous silica and largely crystalline hafnia", "design": {"dopant": "Y", "codopant": "Tl", "share": 50}, "added_cations_1e14_per_cm2": {"Tl": 3.63, "Y": 3.63}, "method": "Learned potentials made this structure. NEP89 quenched the two films, and PET-MAD relaxed them, and then, with every mass set to 25 u, melted the middle of the stack at 5000 K, held it at 3200 K for 4.5 ps, cooled it to 1400 K in 9 ps and then to 100 K, and relaxed it. r²SCAN at 500 eV (PAW, Γ point, dipole correction) then relaxed it for up to 12 steps, towards 0.12 eV/Å. Atoms tagged 0 stayed where the potentials put them, and those tagged 2 moved as one body. The undoped stacks' and crystalline oxides' values were calculated beforehand in the DFT code, with the same PAW files. A threshold shift is the vacuum step of a blank, which is the same stack with a layer of HfO₂, less this stack's.", "check_against_measurements": "This method missed its check: for six elements, differences between mean shifts were 0.32 V off, where 0.25 was allowed and predicting no change gives 0.44. That supports a large change's direction, and not its size. The other quantities are unchecked. No measured shift was compared for Tl. Measured with Y alone, in other stacks: −0.14 V for 0.1 nm of its oxide, and −0.22 V for 0.7 nm (Zheng et al., IEEE Transactions on Electron Devices, 2022).", "limits": "There is no silicon channel, gate metal or fixed charge, and the layer was put at the interface by hand. The potentials have no explicit long-range electrostatics. PET-MAD's energies favour large dipoles more than r²SCAN's do, so it probably exaggerates differences between layers. The slab's free faces can set its gap. The melt's height is fixed by an assumed volume for each oxide, which the added thickness mostly repeats.", "note": "This is one small glass. Its step scatters from glass to glass by 0.6 to 1.2 V, depending on the layer, so only the mean of many is a prediction. A state's shares are as the DFT code divides it among the atoms, and another division would give other shares.", "zero_of_the_shifts": "The blank only adds HfO₂ to HfO₂, which should shift nothing, yet its vacuum step lies 0.26 ± 0.05 V from that of the stack with no layer, for an unknown cause. So the zero of these shifts is unsure by about that much, and those from the blank were mostly more negative than the measured ones.", "threshold_shift_of_all_cells_V": {"mean": -0.823, "standard_error": 0.08, "cells": 124, "mean_from_the_stack_with_no_layer": -0.56}, "r2SCAN": {"vacuum_step_hafnia_less_silica_eV": 1.942, "slab_gap_eV": 2.029, "highest_filled_state_shares": {"O": 0.95, "Si": 0.0, "Hf": 0.05, "Y": 0.0, "Tl": 0.0}, "lowest_empty_state_shares": {"O": 0.41, "Si": 0.04, "Hf": 0.0, "Y": 0.01, "Tl": 0.54}, "threshold_shift_V": -3.308, "largest_force_left_eV_per_angstrom": 1.51, "dopants": {"Tl": {"effective_coordination_number": 3.27, "oxygen_bond_angstrom": 2.549, "share_of_its_oxygens_on_Si": 0.81, "share_of_its_oxygens_on_Hf": 0.25}, "Y": {"effective_coordination_number": 5.16, "oxygen_bond_angstrom": 2.224, "share_of_its_oxygens_on_Si": 0.38, "share_of_its_oxygens_on_Hf": 0.71}}, "Si_O_Si_bridges": 42, "oxygens_on_one_Si": 11, "O_O_bonds": 0}, "structure_from_the_learned_potentials": {"cell_angstrom": [10.5, 10.5, 29.0], "elements": "O O O O O Si Si O Si Si Si Si O O O O O O Si O O O Si O Si Si O Si Si O O O O O O Si O O O O Si O O O O Si Si Si O O O Si Si Si O O O O O O O Si O O O Si O O Si Si O O Hf O O O Hf Hf O O O O Hf O O Hf O O Hf O Hf O O O Hf O O O O O Hf Hf O O O O O O O Hf O O O O O O O Hf Hf Hf Hf O O O O O Hf O O Hf Hf O O Hf Hf O O Hf Hf O Hf Hf O O Y O Tl O Tl Tl Y O O O O O Y O Tl Y", "tags": "0001110111010010110000111011001110100011000101001010110000100111100011111221121121211121112222111222211222222112111211222111222222121121121112211111111111111111", "positions_angstrom": [[0.65, 7.372, 8.529], [7.923, 1.244, 8.757], [8.606, 9.774, 5.744], [0.23, 9.157, 13.726], [3.236, 9.969, 10.189], [8.002, 6.432, 9.848], [7.054, 9.508, 6.187], [6.664, 5.982, 10.713], [8.217, 2.806, 9.126], [6.638, 4.431, 11.295], [3.577, 5.791, 7.119], [10.098, 9.004, 15.268], [9.646, 9.429, 8.052], [1.666, 3.479, 5.192], [8.858, 7.808, 10.04], [0.365, 2.667, 7.29], [0.007, 3.983, 12.21], [2.639, 3.442, 12.667], [6.63, 6.561, 6.922], [2.725, 1.775, 6.814], [2.504, 6.864, 6.52], [7.392, 6.573, 8.367], [1.645, 9.865, 13.239], [1.458, 0.373, 11.836], [5.764, 4.787, 13.595], [6.426, 0.661, 8.495], [5.56, 0.492, 9.788], [10.209, 4.185, 10.666], [10.016, 9.482, 6.484], [9.395, 3.806, 5.42], [9.606, 2.845, 9.942], [9.038, 5.275, 10.281], [8.511, 9.256, 15.042], [0.58, 0.2, 6.301], [5.306, 3.925, 14.79], [1.262, 1.297, 7.304], [8.175, 3.65, 7.733], [7.003, 2.709, 5.493], [7.036, 3.357, 10.162], [3.359, 3.455, 10.165], [0.353, 3.848, 6.144], [1.536, 0.612, 8.732], [5.041, 6.431, 7.211], [2.236, 0.186, 14.48], [3.737, 4.37, 6.374], [3.775, 3.012, 11.665], [5.783, 1.675, 5.803], [3.136, 2.977, 5.808], [5.353, 6.302, 13.503], [4.432, 2.27, 5.076], [2.626, 8.666, 12.861], [7.929, 3.869, 6.146], [2.614, 4.93, 10.026], [1.65, 10.396, 10.29], [6.676, 9.743, 7.76], [6.801, 7.912, 6.017], [5.627, 1.62, 7.437], [6.175, 0.134, 5.361], [4.238, 1.468, 11.748], [0.434, 5.36, 6.76], [0.163, 8.031, 6.067], [10.13, 8.43, 9.23], [0.548, 9.218, 10.262], [7.233, 4.496, 12.804], [1.295, 5.02, 14.306], [0.928, 6.899, 6.973], [2.892, 5.455, 8.551], [7.207, 5.324, 6.036], [4.578, 0.055, 11.007], [1.166, 3.732, 13.386], [1.031, 4.656, 9.932], [3.122, 5.997, 11.064], [5.17, 2.649, 16.438], [1.472, 0.273, 21.912], [10.216, 8.378, 23.922], [4.948, 1.384, 18.074], [8.472, 5.34, 19.71], [3.219, 1.69, 22.395], [7.97, 9.574, 18.007], [10.218, 1.494, 20.27], [6.72, 0.32, 23.866], [0.766, 2.399, 14.14], [10.217, 6.938, 22.398], [4.781, 9.19, 18.533], [10.039, 2.401, 16.419], [10.123, 2.882, 18.471], [4.968, 8.053, 22.108], [3.175, 6.788, 20.189], [1.279, 0.188, 19.779], [8.455, 7.018, 18.385], [4.968, 9.526, 23.497], [8.479, 5.524, 21.912], [3.218, 0.32, 23.868], [8.465, 8.05, 22.11], [1.483, 5.291, 19.805], [3.188, 1.106, 20.194], [6.742, 1.726, 15.735], [6.714, 8.379, 23.924], [4.968, 2.804, 22.105], [6.72, 5.569, 23.867], [4.969, 4.276, 23.495], [10.264, 7.942, 18.522], [10.046, 9.498, 19.753], [10.221, 5.569, 23.872], [3.219, 5.571, 23.87], [3.219, 8.38, 23.922], [8.48, 0.273, 21.912], [1.471, 5.523, 21.913], [10.221, 0.318, 23.87], [1.296, 1.486, 15.836], [6.699, 1.45, 20.326], [8.469, 2.802, 22.11], [1.275, 1.403, 18.148], [8.522, 1.626, 18.386], [6.821, 4.255, 19.834], [1.468, 8.051, 22.111], [10.255, 4.204, 20.099], [3.333, 7.765, 18.378], [3.217, 6.941, 22.397], [6.716, 6.94, 22.398], [1.469, 9.526, 23.497], [3.246, 4.224, 20.037], [8.921, 4.411, 17.964], [6.702, 9.448, 20.204], [4.973, 0.277, 21.912], [10.22, 3.129, 23.919], [8.469, 9.524, 23.497], [6.717, 3.13, 23.921], [1.471, 2.801, 22.108], [1.471, 4.275, 23.497], [8.336, 0.238, 19.782], [3.221, 3.129, 23.921], [10.283, 6.776, 20.222], [5.115, 5.166, 19.656], [6.718, 1.692, 22.396], [1.37, 6.662, 18.273], [0.091, 10.305, 16.125], [8.472, 4.275, 23.496], [6.676, 8.07, 18.776], [6.753, 6.738, 20.307], [5.135, 0.326, 19.752], [10.22, 1.688, 22.395], [4.97, 5.526, 21.911], [1.403, 4.128, 17.993], [4.154, 7.471, 12.177], [5.121, 4.019, 11.966], [3.691, 9.419, 7.57], [5.179, 6.691, 18.291], [4.36, 9.376, 15.436], [8.63, 4.302, 15.63], [8.405, 0.656, 16.465], [3.164, 2.252, 16.205], [4.834, 4.028, 17.852], [5.23, 9.381, 11.827], [10.49, 7.702, 16.185], [3.129, 7.404, 16.41], [3.091, 2.704, 18.518], [1.836, 9.134, 18.68], [8.089, 9.656, 12.753], [1.537, 6.005, 16.186]]}, "structure_after_r2SCAN": {"cell_angstrom": [10.5, 10.5, 29.0], "elements": "O O O O O Si Si O Si Si Si Si O O O O O O Si O O O Si O Si Si O Si Si O O O O O O Si O O O O Si O O O O Si Si Si O O O Si Si Si O O O O O O O Si O O O Si O O Si Si O O Hf O O O Hf Hf O O O O Hf O O Hf O O Hf O Hf O O O Hf O O O O O Hf Hf O O O O O O O Hf O O O O O O O Hf Hf Hf Hf O O O O O Hf O O Hf Hf O O Hf Hf O O Hf Hf O Hf Hf O O Y O Tl O Tl Tl Y O O O O O Y O Tl Y", "tags": "0001110111010010110000111011001110100011000101001010110000100111100011111221121121211121112222111222211222222112111211222111222222121121121112211111111111111111", "positions_angstrom": [[0.65, 7.372, 8.529], [7.923, 1.244, 8.757], [8.606, 9.774, 5.744], [-0.012, 9.446, 13.618], [3.164, 9.973, 10.205], [7.986, 6.445, 9.854], [7.054, 9.508, 6.187], [6.678, 5.986, 10.708], [8.192, 2.822, 9.149], [6.527, 4.433, 11.285], [3.577, 5.791, 7.119], [9.754, 9.372, 15.126], [9.646, 9.429, 8.052], [1.666, 3.479, 5.192], [8.832, 7.838, 10.043], [0.365, 2.667, 7.29], [0.046, 4.288, 12.128], [2.586, 3.474, 12.611], [6.63, 6.561, 6.922], [2.725, 1.775, 6.814], [2.504, 6.864, 6.52], [7.392, 6.573, 8.367], [1.469, 10.08, 13.242], [1.354, 0.517, 11.791], [6.099, 4.999, 13.841], [6.426, 0.661, 8.495], [5.514, 0.392, 9.755], [10.208, 4.254, 10.593], [10.016, 9.482, 6.484], [9.395, 3.806, 5.42], [9.573, 2.863, 9.982], [9.066, 5.308, 10.112], [8.2, 9.734, 14.789], [0.58, 0.2, 6.301], [5.072, 4.117, 14.581], [1.262, 1.297, 7.304], [8.175, 3.65, 7.733], [7.003, 2.709, 5.493], [7.002, 3.384, 10.123], [3.282, 3.44, 10.142], [0.353, 3.848, 6.144], [1.536, 0.612, 8.732], [5.041, 6.431, 7.211], [1.977, 0.453, 14.486], [3.737, 4.37, 6.374], [3.78, 3.062, 11.653], [5.783, 1.675, 5.803], [3.136, 2.977, 5.808], [5.545, 6.441, 13.434], [4.432, 2.27, 5.076], [2.481, 8.864, 12.938], [7.929, 3.869, 6.146], [2.575, 4.925, 10.024], [1.599, 10.448, 10.304], [6.676, 9.743, 7.76], [6.801, 7.912, 6.017], [5.627, 1.62, 7.437], [6.175, 0.134, 5.361], [4.223, 1.483, 11.722], [0.434, 5.36, 6.76], [0.163, 8.031, 6.067], [10.121, 8.426, 9.241], [0.538, 9.234, 10.26], [7.264, 4.449, 12.729], [1.399, 5.323, 14.181], [0.928, 6.899, 6.973], [2.892, 5.455, 8.551], [7.207, 5.324, 6.036], [4.517, 0.042, 11.018], [1.177, 3.999, 13.324], [1.014, 4.614, 9.782], [3.022, 6.041, 11.06], [4.761, 3.113, 16.378], [1.055, 0.785, 21.781], [9.8, 8.89, 23.792], [4.546, 1.858, 17.968], [8.018, 5.79, 19.63], [2.803, 2.201, 22.265], [7.829, 9.867, 17.874], [9.84, 1.986, 20.135], [6.304, 0.832, 23.736], [0.577, 2.734, 14.065], [9.801, 7.45, 22.268], [4.384, 9.663, 18.38], [9.644, 2.826, 16.255], [9.748, 3.3, 18.356], [4.551, 8.564, 21.978], [2.765, 7.294, 20.036], [0.893, 0.653, 19.682], [8.016, 7.361, 18.239], [4.552, 10.038, 23.366], [8.063, 6.036, 21.782], [2.802, 0.832, 23.738], [8.049, 8.562, 21.98], [1.034, 5.814, 19.674], [2.783, 1.603, 20.062], [6.569, 2.461, 15.906], [6.298, 8.89, 23.794], [4.552, 3.316, 21.974], [6.303, 6.081, 23.737], [4.552, 4.787, 23.365], [9.751, 8.436, 18.391], [9.69, 9.952, 19.699], [9.805, 6.081, 23.742], [2.802, 6.083, 23.739], [2.803, 8.892, 23.792], [8.063, 0.784, 21.782], [1.054, 6.035, 21.782], [9.804, 0.83, 23.739], [0.946, 1.848, 15.779], [6.309, 1.905, 20.18], [8.052, 3.313, 21.979], [0.873, 1.879, 18.015], [8.187, 1.996, 18.255], [6.346, 4.746, 19.724], [1.051, 8.563, 21.981], [9.813, 4.683, 19.919], [2.897, 8.258, 18.239], [2.8, 7.452, 22.267], [6.3, 7.452, 22.268], [1.052, 10.037, 23.367], [2.809, 4.744, 19.892], [8.413, 4.763, 17.83], [6.325, 9.927, 19.981], [4.557, 0.789, 21.781], [9.804, 3.64, 23.789], [8.052, 10.036, 23.367], [6.3, 3.642, 23.791], [1.055, 3.313, 21.978], [1.054, 4.786, 23.366], [7.97, 0.672, 19.69], [2.804, 3.641, 23.791], [9.829, 7.265, 20.08], [4.662, 5.696, 19.57], [6.301, 2.203, 22.266], [0.917, 7.176, 18.129], [-0.252, 10.647, 16.018], [8.055, 4.787, 23.366], [6.275, 8.496, 18.615], [6.32, 7.239, 20.164], [4.738, 0.796, 19.641], [9.803, 2.2, 22.265], [4.553, 6.037, 21.78], [0.973, 4.618, 17.852], [3.962, 7.449, 12.421], [5.068, 4.05, 11.81], [3.692, 9.387, 7.744], [4.759, 7.164, 18.142], [4.015, 9.744, 15.382], [7.817, 4.743, 15.836], [8.102, 1.08, 16.343], [2.759, 2.685, 16.118], [4.394, 4.528, 17.675], [5.094, 9.34, 11.86], [10.05, 8.04, 16.005], [2.71, 7.817, 16.267], [2.676, 3.193, 18.422], [1.471, 9.657, 18.53], [7.909, 9.939, 12.479], [1.15, 6.366, 16.081]]}, "run_times": ["melt and quench of 2 cells with the learned potential PET-MAD, 64 runs (160 atoms): 2,143 to 5,660 s each on 4 vCPUs (AMD EPYC, Intel Xeon).", "r²SCAN relaxation, 124 runs (160 atoms): 97 to 1,588 s each on 16 vCPUs (AMD EPYC, Intel Xeon).", "HSE06 single point, 4 runs (160 atoms): 531 to 1,010 s each on 16 vCPUs (AMD EPYC, Intel Xeon)."]}